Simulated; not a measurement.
{"formula": "SrAgInF6", "space_group": "P4_2nm", "property": "band gap under pressure", "method": {"name": "r²SCAN, from cells of slightly less and more volume with the shape and atoms relaxed, at 0 K", "program": "dft", "known_error": "In our tests of r²SCAN on nine mostly stiff crystals without moments, the gap's dE/d ln V was on average 1.0 eV from the measured one and its dE/dP 7 meV per GPa, though a soft crystal's error per GPa can be many times that."}, "notes": ["The remaining notes are on the crystal's structure and ground state.", "r²SCAN puts Cu's and Ag's filled d levels too high, so such a compound's gap is typically 1 to 2 eV too narrow, and can close."], "caution": "Some of these results are doubtful; see the notes after them.", "structure": {"cell": {"a": 5.316, "c": 10.843}, "sites": [["Ag", "2a", 0, 0, 0], ["Sr", "2a", 0, 0, 0.3296], ["In", "2a", 0, 0, 0.6644], ["F", "4c", 0.1816, 0.1816, 0.518], ["F", "4c", 0.1846, 0.1846, 0.8078], ["F", "4c", 0.2235, 0.2235, 0.1696]], "relaxed_in": "r²SCAN", "starting_structure": "a calculated one from the Alexandria database"}, "values": {"gap_slope_with_pressure_meV_per_GPa": -54.8, "gap_slope_with_log_volume_eV": 3.3, "least_direct_gap_slope_with_log_volume_eV": 3.17, "hydrostatic_bulk_modulus_GPa": 60.3}, "ground_state": {"method": "r²SCAN", "program": "dft", "energy_above_hull_meV_per_atom": 66, "band_gap_eV": 2.62, "magnetic_order": "none"}, "notes_on_the_results": {"notes": ["With 2% less and more volume (steps of 0.02 in ln V), and the shape and atoms relaxed, the pressure changes by +1.27 and −1.15 GPa, which is a bulk modulus of 60.3 GPa. Each 1% of volume changes a by 0.45% and c by 0.11%.", "The r²SCAN gap changes by −65 meV when squeezed and by +67 meV when stretched, so dE/d ln V is 3.30 eV and dE/dP is −54.8 meV per GPa.", "The least direct gap changes by −62 meV when squeezed and by +65 meV when stretched, so its dE/d ln V is 3.17 eV and its dE/dP is −52.6 meV per GPa.", "Its elastic constants didn't settle whether the structure is mechanically stable, and these results are for it with its symmetry kept."]}, "run_times": {"this_property": ["r²SCAN relaxation in a fixed cell, 5 runs (18 atoms, 128 k-points): from 10 s (1 step) to 35 s (4 steps) on 16 vCPUs, summing to 95 s.", "r²SCAN single point with band energies, 3 runs (18 atoms, 36 k-points, bands at 15 k-points): 28 to 29 s each on 4 vCPUs (Intel Xeon), summing to 85 s.", "Together these used 31 vCPU-minutes."]}}